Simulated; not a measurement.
{"formula": "ErAu", "space_group": "Pm-3m", "property": "relaxed structure and ground state", "method": {"name": "PBE+D3", "program": "our DFT code", "in_general": "The crystal is relaxed with density functional theory in our DFT code, a plane-wave PAW code, using PBE+D3, with spin. That is PBE, a GGA functional, with the D3(BJ) correction for dispersion forces. DFT starts from a learned potential's guess (PET-MAD or PET-OMat) where that lies near the starting structure, and from the starting structure too where the guess goes far. A few collinear magnetic orders are tried wherever a moment survives, and the relaxation keeps the starting symmetry unless such an order lowers it. All this is at 0 K, for perfectly ordered crystals, without zero-point energy, spin–orbit coupling or a Hubbard U.", "caveats": ["Holding 4f in the core can leave false steps in formation energy against La and Lu, which keep it in the valence. We haven't measured them in PBE+D3. A frozen 4f shell overstates the lanthanides' contraction. In our r²SCAN tests against measured cells, insulators' volumes were typically 2% too large with Pr or Nd and 1 to 2% too small with Dy to Tm, against 0.5% too large with Y, La or Lu.", "Our PAW files hold the 4f electrons of Er in the core, as those of a trivalent ion, so its 4f moments and levels are left out unless a method treats that shell by name."]}, "notes": ["Er is calculated as trivalent, with its 4f electrons held in the core, so their moment and levels are left out. Its PAW file is pslibrary's, regenerated by Quantum ESPRESSO 7.5's atomic code with an added f projector that was set by agreement with VASP.", "Holding 4f in the core can leave false steps in formation energy against La and Lu, which keep it in the valence. We haven't measured them in PBE+D3. A frozen 4f shell overstates the lanthanides' contraction. In our r²SCAN tests against measured cells, insulators' volumes were typically 2% too large with Pr or Nd and 1 to 2% too small with Dy to Tm, against 0.5% too large with Y, La or Lu."], "structure": {"cell": {"a": 3.523}, "sites": [["Er", "1a", 0, 0, 0], ["Au", "1b", 0.5, 0.5, 0.5]], "relaxed_in": "PBE+D3", "starting_structure": "a measured one from the Crystallography Open Database", "before_relaxation": {"space_group": "Pm-3m", "cell": {"a": 3.535}, "sites": [["Er", "1a", 0, 0, 0], ["Au", "1b", 0.5, 0.5, 0.5]]}}, "values": {"volume_Å3_per_atom": 21.86, "density_g_per_cm3": 13.83, "formation_energy_eV_per_atom": -0.884, "band_gap_eV": 0.0, "magnetic_order_without_4f_moments": "none"}, "measured": ["Measured at an unlisted temperature: a = 3.535 Å (McMasters et al., Journal of the Less Common Metals, 1971; COD 1510124). The relaxed volume is 1.0% smaller."], "notes_on_the_results": {"notes": ["Relaxed ErAu: space group Pm-3m, 2 atoms in the primitive cell, 21.86 Å³ per atom, 13.83 g/cm³", "Neighbours: Er has 8 Au at 3.05 Å and 6 Er at 3.52 Å. Au has 8 Er at 3.05 Å and 6 Au at 3.52 Å.", "Formation energy: −0.884 eV per atom, from hcp Er (space group P6_3/mmc) and fcc Au (space group Fm-3m).", "Magnetism: no moments. No lower state came from starting with parallel spins. Er's 4f moment is left out, since its 4f electrons are held in the core.", "Band gap (PBE+D3): none, so it is a metal. The density of states at the Fermi level, averaged over about 0.1 eV, is 0.48 per eV per atom."]}, "run_times": {"this_calculation": ["Our DFT code, PBE+D3 single point, 4 runs (2 atoms): from 1 s (256 k-points, spin-polarised) to 3 s (1,372 k-points, spin-polarised, light settings) on 4 vCPUs (AMD EPYC), summing to 7 s.", "Our DFT code, PBE+D3 relaxation, 2 runs (2 atoms): 7 s (2,048 k-points, 5 steps) and 7 s (5,324 k-points, 4 steps) on 4 vCPUs (AMD EPYC).", "Our DFT code, PBE+D3 single point with band energies (2 atoms, 11×11×11 k-mesh, bands at 176 k-points): 2 s on 4 vCPUs (AMD EPYC).", "s-dftd3, D3 dispersion energies at several volumes (2 atoms): 1 s on 4 vCPUs (Intel Xeon).", "Together these used 96 vCPU-seconds."]}}